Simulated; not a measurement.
{"formula": "ZnGeSb2", "space_group": "I-42d", "property": "Pockels effect", "method": {"name": "r²SCAN perturbation theory for χ⁽²⁾, the Raman tensors and the Born charges, and r²SCAN+rVV10 finite displacements for the vibrations at Γ, in a clamped cell at 0 K and at low optical frequency", "program": "The DFT code, with our own scripts for combining those by Veithen, Gonze and Ghosez's formula", "known_error": "The error of these figures isn't known, since our tests against measurement counted no such run."}, "notes": ["The remaining notes are on the crystal's structure and ground state.", "With spin–orbit coupling a gap in r²SCAN+rVV10 is usually too narrow, so it needn't be nearer the real one than the gap without."], "caution": "Some of these results are doubtful; see the notes after them.", "structure": {"cell": {"a": 6.089, "c": 12.104}, "sites": [["Zn", "4a", 0, 0, 0], ["Ge", "4b", 0, 0, 0.5], ["Sb", "8d", 0.2455, 0.25, 0.125]], "relaxed_in": "r²SCAN+rVV10", "starting_structure": "a calculated one, made by putting other elements into a structure from the Materials Project or the Crystallography Open Database and relaxing it with the learned potential PET-OMat"}, "values": {"largest_r_pm_per_V": null, "largest_n3r_pm_per_V": null, "largest_n3r_over_the_permittivity_along_the_field_pm_per_V": null}, "ground_state": {"method": "r²SCAN+rVV10", "program": "dft", "energy_above_hull_meV_per_atom": 15, "magnetic_order": "none"}, "notes_on_the_results": {"notes": ["This run failed a check, so its figures are only in these notes, as calculated, and aren't given as values. In r²SCAN+rVV10 the gap is only 0.23 eV, under our limit of 0.3 eV, below which a response of third order may be far off. In r²SCAN+rVV10 the least direct gap is only 0.23 eV, under our limit of 0.7 eV, below which a response of third order depends strongly on the gap, and may not be converged. In r²SCAN+rVV10 the least direct gap is only 0.23 eV, under our limit of 0.3 eV, below which the response to a field may not be converged.", "The electrons' response keeps r²SCAN's own gap, which is about 0.2 eV on its k-mesh, though a mesh can miss the band edges. The cell is clamped, as above its acoustic resonances, so the part that a piezoelectric strain adds is left out.", "r in pm/V, with its electrons' and its ions' parts in brackets, and x, y and z along a, b and c: r₆₃ = −8.40 (−9.55, +1.15), r₄₁ = −7.91 (−9.16, +1.25), and symmetry gives the rest.", "The largest coefficient for any polarisation of the light and direction of the field is 9.33 pm/V, for light polarised at θ = 57° from z and φ = 45° from x, and a field at θ = 51° from z and φ = 45° from x. The clamped permittivity along that field is 19.1.", "Of that coefficient, taken as positive, the electrons give +10.7 pm/V and the ions −1.40. The ions' largest parts come from the vibrations at 231 cm⁻¹ (−0.67 pm/V, with its kinetic energy 62% on Ge and 33% on Sb), 224 cm⁻¹ (−0.46 pm/V, with 55% on Ge and 36% on Sb) and 170 cm⁻¹ (−0.15 pm/V, with 75% on Zn and 19% on Ge).", "The electrons' refractive index n at low frequency is 4.258 for light polarised across c and 4.348 along it. A field E changes the refractive index n by −n³rE/2.", "The product n³r reaches 735 pm/V, for about the same light and field as r.", "The ratio of n³r to the clamped permittivity along the field reaches 38.6 pm/V, for about the same light and field as r.", "Spin–orbit coupling, which this response leaves out, closes the crystal's calculated gap, and if it closes the real one these values don't hold.", "The remaining notes are on the crystal's structure and ground state.", "In r²SCAN+rVV10, a gap as narrow as this crystal's is often half the real one, or less."]}, "run_times": {"this_property": ["r²SCAN DFPT Raman tensors and χ⁽²⁾ with their ground state (8 atoms, 4×4×4 k-mesh, 9×9×9 k-mesh for the density and further k-points of its own for the field's response): 27 min on 16 vCPUs (AMD EPYC).", "r²SCAN+rVV10 finite-difference Γ-point phonons with their ground state (8 atoms, 200 k-points): 67 s on 16 vCPUs (AMD EPYC).", "r²SCAN DFPT permittivity and Born charges with their ground state (8 atoms, 200 k-points, further k-points of its own for the field's response): 97 s on 16 vCPUs (AMD EPYC).", "Together these used 7.8 vCPU-hours."]}}